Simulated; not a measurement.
{"reaction": "InBr3 + H2O → InBr2(OH) + HBr", "what": "Exchange of Br in indium tribromide with H2O, in the gas", "ligands": {"OH": "hydroxo"}, "about": "Each species is calculated as one uncharged molecule in vacuum, in its lowest form found, whatever its form in a real solid, liquid or vapour. Molecules are chosen to fill series, and some have never been made.", "series": ["Exchange of Br in MBr3 with H2O, in the gas", "Exchange of X in InX3 with H2O, in the gas", "Exchange of Br in InBr3 with a co-reactant, in the gas"], "method": {"program": "The DFT code, in Gaussian basis sets, with all electrons and scalar relativity (X2C).", "structures": "Shapes, conformers and spins were searched with the learned potential OrbMol-v2. The lowest few of each spin were then relaxed in PBE0-D3(BJ), which also gave the harmonic vibrations. That used x2c-TZVPPall on C and H, and the energies' basis on other atoms.", "energies": "Single points on those structures, each with a search for lower electronic states, in x2c-TZVPPall (quadruple zeta from K on) with added diffuse functions, and with no counterpoise correction. Open shells are unrestricted, and so is a singlet where that lowers it. Each species has the spin that is lowest in ωB97M-V, which is the main method. ωB97M(2) is a double hybrid.", "CCSD(T)": "On restricted Hartree–Fock orbitals, in x2c-TZVPPall, plus MP2's change on going to x2c-QZVPPall with added diffuse functions. Hf to Hg instead have cc-pwCVTZ-PP and cc-pwCVQZ-PP, with core potentials. The valence is correlated, with any shells just under it, and the rest is frozen. It isn't extrapolated to a complete basis.", "thermal_terms": "An ideal gas at 1 bar, of rigid rotors with PBE0-D3(BJ)'s unscaled harmonic vibrations. The entropy of modes under about 100 cm⁻¹ is damped by Grimme's formula. Only one conformer counts, so entropies and free energies of floppy molecules are rough. All the methods share these terms, and the spin–orbit shift.", "charges_and_bond_orders": "Intrinsic charges and spin populations come from the DFT code's own form of intrinsic atomic orbitals, and bond orders are Wiberg–Mayer indices in similar orbitals.", "spin_orbit_coupling": "Its shift is that of self-consistent two-component PBE0, in a triple-zeta basis with spin–orbit core potentials on heavy atoms. A light degenerate radical has its first-order lowering instead, and a free F, Cl or Br atom has its hydride's shift plus that lowering (an atom's from the DFT code's built-in PBE atom)."}, "check_against_measurements": "This reaction counts as unchecked, as the check had too few cases like it. On 30 measured exchange enthalpies (nearly all the mean, per ligand, of replacing all of a centre's halides, methyls or hydrides with HF or water), ωB97M-V is off by a mean of 5 kJ/mol (11%), and passes the marks that were set beforehand.", "check_of_the_search": "Of 139 random reactions that were searched again, with 2.5 times the effort and other random starts, 0 of 263 species and 2 of 32 saddles came out over 4 kJ/mol lower. The largest fall in a barrier was 41 kJ/mol (13%). The reaction enthalpies moved by a mean of 0.1 kJ/mol (0.04%). That leaves out 1 whose repeat hadn't ended.", "products_less_reactants": {"enthalpy_at_298_K_kJ_per_mol": {"ωB97M-V": 97.9, "PBE0-D3(BJ)": 103.8, "r²SCAN-D4": 95.6, "ωB97M(2)": 97.8, "CCSD(T)": 97.8}, "agreement": "The 5 values agree on its sign. They span 8 kJ/mol, or 8% of ωB97M-V's.", "its_parts_kJ_per_mol": {"ωB97M-V electronic energy": 106.6, "spin–orbit shift": 0.6, "PBE0-D3(BJ) zero-point energy": -8.1, "heating to 298 K": -1.2}, "PBE0-D3(BJ)_entropy_at_298_K_J_per_mol_K": 14, "ωB97M-V_Gibbs_energy_at_1_bar_kJ_per_mol": {"298 K": 94, "500 K": 90, "700 K": 85}, "D3(BJ)_dispersion's_part_of_PBE0's_value_kJ_per_mol": 2.3}, "barrier": {"path": "One step, in the reactant's spin, in which one molecule of the co-reactant binds to the centre, and passes a hydrogen to the leaving ligand's donor atom. No other mechanism was searched, and one may be faster. Any complex of the two reactants isn't calculated here. Where a Lewis acid meets a base such as NH3 or H2O, the barrier from their complex can be higher by 100 kJ/mol or more.", "no_result": "In 48 tries the learned potential OrbMol-v2 found no saddle point that joins these reactants and products. That doesn't show that there is none."}, "species": [{"species": "InBr3", "name": "indium tribromide", "formula": "Br3In", "spin": "singlet", "starts_relaxed": {"by the learned potential": 16, "by DFT, until clearly higher": 3}, "in_PBE0-D3(BJ)": {"bonds_to_the_centre": [{"ligand": "Br", "count": 3, "distances_Å": {"In–Br": 2.436}, "bond_order": 0.98, "relaxed_force_constant_N_per_m": 194, "ligand's_intrinsic_charge_e": -0.27}], "angles_degrees": {"Br–In–Br": [120]}, "centre's_charge_e": {"intrinsic": 0.81, "Bader": 1.43}, "dipole_moment_D": 0.01, "highest_filled_level_eV": -8.71, "orbital_gap_eV": 5.73, "zero_point_energy_kJ_per_mol": 5.9, "entropy_at_298_K_J_per_mol_K": 365, "strongest_harmonic_infrared_bands_[cm⁻¹,km/mol]": [[285, 93]], "atoms_Å": "In 0.000 0.000 0.000; Br 0.646 -1.495 -1.812; Br -0.033 2.409 -0.359; Br -0.618 -0.919 2.170"}}, {"species": "H2O", "name": "water", "formula": "H2O", "smiles": "O", "spin": "singlet"}, {"species": "InBr2(OH)", "name": "dibromo(hydroxo)indium", "formula": "HBr2InO", "spin": "singlet", "starts_relaxed": {"by the learned potential": 24, "by DFT, until clearly higher": 3}, "in_PBE0-D3(BJ)": {"bonds_to_the_centre": [{"ligand": "Br", "count": 1, "distances_Å": {"In–Br": 2.429}, "bond_order": 1.0, "relaxed_force_constant_N_per_m": 198, "ligand's_intrinsic_charge_e": -0.27}, {"ligand": "Br", "count": 1, "distances_Å": {"In–Br": 2.446}, "bond_order": 0.96, "relaxed_force_constant_N_per_m": 186, "ligand's_intrinsic_charge_e": -0.3}, {"ligand": "OH", "count": 1, "distances_Å": {"In–O": 1.966}, "bond_order": 0.81, "relaxed_force_constant_N_per_m": 319, "ligand's_intrinsic_charge_e": -0.45}], "angles_degrees": {"Br–In–Br": [122], "Br–In–O": [119]}, "centre's_charge_e": {"intrinsic": 1.02, "Bader": 1.57}, "dipole_moment_D": 1.08, "highest_filled_level_eV": -8.67, "orbital_gap_eV": 6.01, "zero_point_energy_kJ_per_mol": 38.6, "entropy_at_298_K_J_per_mol_K": 369, "strongest_harmonic_infrared_bands_[cm⁻¹,km/mol]": [[284, 49], [310, 80], [618, 85], [843, 80], [3892, 77]], "atoms_Å": "In 0.000 0.000 0.000; Br -0.389 0.939 -2.207; Br 2.173 -0.918 0.647; O -1.481 -0.016 1.292; H -1.226 -0.406 2.131"}}, {"species": "HBr", "name": "hydrogen bromide", "formula": "HBr", "smiles": "Br", "spin": "singlet"}], "run_times": ["search over shapes, conformers and spins, with the learned potential OrbMol-v2, 4 runs (2 to 5 atoms): 10 to 27 s each on 4 vCPUs (AMD EPYC).", "PBE0-D3(BJ) relaxations and vibrations, in the DFT code, 4 runs (2 to 5 atoms): 6 to 462 s each on 4 vCPUs (AMD EPYC).", "single points in four functionals, with PBE0's charges and bond orders, in the DFT code, 4 runs (2 to 5 atoms): 10 to 92 s each on 4 vCPUs (AMD EPYC).", "PBE0 single points without and with spin–orbit coupling, in the DFT code, 4 runs (2 to 5 atoms): 3 to 12 s each on 4 vCPUs (AMD EPYC).", "CCSD(T) in a triple-zeta basis, and MP2 in a quadruple-zeta one, in the DFT code (4 atoms): 29 s on 16 vCPUs (AMD EPYC).", "CCSD(T) in a triple-zeta basis, and MP2 in a quadruple-zeta one, in the DFT code, 2 runs (2 to 3 atoms): 3 s each on 4 vCPUs (AMD EPYC).", "CCSD(T) in a triple-zeta basis, and MP2 in a quadruple-zeta one, in the DFT code (5 atoms): 38 s on 8 vCPUs (AMD EPYC).", "search for the saddle point, with the learned potential OrbMol-v2 (7 atoms): 147 s on 4 vCPUs (AMD EPYC)."]}